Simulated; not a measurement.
{"formula": "RbCe2Se3", "space_group": "P6_3/mmc", "property": "electric field gradients and quadrupole couplings", "method": {"name": "r²SCAN+rVV10", "program": "dft", "known_error": "In our tests on 74 crystals, none a known magnet or with a U, 83 quadrupole couplings lay typically 10% from the measured ones, but small ones can be far off, and in four salts with nearly degenerate d orbitals Fe's Mössbauer splittings were mostly 1.6 to 3 times too large."}, "notes": ["The gradients are for atoms at rest. Vzz is the tensor's principal value of largest size. A coupling is the size of eQVzz/h, for the isotope's tabulated quadrupole moment Q (Stone, IAEA, INDC(NDS)-0833, 2021). A site's number counts its element's sites in the structure's order.", "Spin–orbit coupling is left out, which can move the gradients at and beside Ce. In our tests it moved some heavy elements' by next to nothing, and Bi's in Bi₂Se₃ by over half.", "The gradients are those of the magnetic state, whose order, uneven filling of the orbitals or slight distortion can give a site a gradient or an asymmetry that the structure's symmetry forbids. Where it makes a site's atoms differ, the largest is given. An NQR line leaves out the hyperfine field of that order, which would split it.", "The remaining notes are on the crystal's structure and ground state.", "r²SCAN leaves the 4f electron of trivalent Ce at the Fermi level, which can make an insulator a metal. A partly filled 4f shell has several states in r²SCAN, and a calculation can end in one that is up to 0.1 eV per atom above the lowest.", "r²SCAN+rVV10 can give a metal moments that are too large, or that the real one lacks, and can choose the wrong order."], "caution": "Some of these results are doubtful; see the notes after them.", "structure": {"cell": {"a": 4.311, "c": 22.936}, "sites": [["Rb", "2b", 0, 0, 0.25], ["Ce", "4f", "1/3", "2/3", 0.0768], ["Se", "2a", 0, 0, 0], ["Se", "4f", "1/3", "2/3", 0.6475]], "relaxed_in": "r²SCAN+rVV10", "starting_structure": "a calculated one from the Alexandria database"}, "values": {"sites": {"Rb": {"Vzz_1e21_V_per_m2": -5.05, "asymmetry": 0.0, "Vzz_axis": "along c", "isotope": "87Rb", "quadrupole_coupling_size_MHz": 16.3, "highest_NQR_line_MHz": 8.16}, "Ce": {"Vzz_1e21_V_per_m2": null}, "Se1": {"Vzz_1e21_V_per_m2": -1.46, "asymmetry": 0.25}, "Se2": {"Vzz_1e21_V_per_m2": 0.74, "asymmetry": 0.03}}}, "ground_state": {"method": "r²SCAN+rVV10", "program": "dft", "energy_above_hull_meV_per_atom": 15, "magnetic_order": "antiferromagnetic", "kind_of_order_is_decided_in_this_method": false}, "notes_on_the_results": {"notes": ["In 10²¹ V/m², Vzz comes out as +1.83 (asymmetry 0.28) at Ce. That isn't given as a value, since the f shell may be partly filled, and this calculation can't be relied on for which of its orbitals are filled.", "At Se1 and Se2, a coarser mesh of k-points may change the gradient by up to a quarter, or by 0.04 × 10²¹ V/m² where it is small.", "The remaining notes are on the crystal's structure and ground state.", "The magnetic order is undecided, since the states that were compared may fill their orbitals differently."]}, "run_times": {"this_property": ["r²SCAN+rVV10 single point with electric field gradients, 2 runs (24 atoms, spin-polarised): 3.1 min (140 k-points) and 3.8 min (240 k-points) on 16 vCPUs."]}}